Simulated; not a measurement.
{"formula": "LuAl2", "space_group": "Fd-3m", "property": "surface energy and work function", "of": {"face": "(1 1 1)", "terminations": ["half a plane of Lu, with Al at 0.56 Å beneath it as cut", "half a plane of Lu, with 3 Al at 1.67 Å beneath it as cut"]}, "method": {"name": "r²SCAN on a slab", "program": "dft", "known_error": "In our r²SCAN tests, work functions were 0.2 eV too low on average and up to 0.7 (37 faces of 16 crystals), and five elements' mean surface energies within 21% of measurement; compounds' are untested."}, "notes": ["The surface stress is rough: in our test on one face of a metal, it went from 0.8 to 1.9 N/m with the mesh and the thickness.", "The cut leaves half of one plane on each side, and a face that ends in a whole plane can have very different values.", "The cut breaks 35.0 Lu–Al (3.19 Å), 11.7 Al–Al (2.72 Å) and 7.8 Lu–Lu (3.34 Å) bonds per nm², for the two new faces together.", "The slab's two sides differ, so its energy and stress are their means, and any pair of numbers is in the order of the terminations.", "The slab is bare and stoichiometric. A learned potential (PET-OMat) chose its cut and starting positions, from which r²SCAN relaxed it, with its middle held. A reconstruction may have been missed, and no other thickness was tried."], "caution": "The crystal's structure or ground state is in some doubt; see the notes after the results.", "values": {"mean_surface_energy_J_per_m2": 1.58, "work_function_eV": [3.75, 2.83], "mean_tensile_surface_stress_averaged_over_directions_N_per_m": 1.6, "outer_atoms_move_out_from_slab_middle_A": [{"Lu": -0.13}, {"Lu": -0.26}]}, "structure": {"origin_choice": 2, "cell": {"a": 7.703}, "sites": [["Lu", "8a", 0.125, 0.125, 0.125], ["Al", "16d", 0.5, 0.5, 0.5]], "relaxed_in": "r²SCAN", "starting_structure": "a calculated one from the Materials Project", "slab": {"atoms": 48, "thickness_A": 17.8, "surface_cell": {"a": 5.45, "b": 9.43, "gamma": 90.0}}}, "ground_state": {"method": "r²SCAN", "program": "dft", "energy_above_hull_meV_per_atom": 0, "magnetic_order": "none"}, "notes_on_the_results": {"notes": ["Another cut of this face gives 1.43 J/m², as the mean of its two sides.", "The remaining notes are on the crystal's structure and ground state.", "Learned potentials relaxed some other structures of this formula and put them higher, and DFT didn't calculate them, so one may still be lower."]}, "run_times": {"this_property": ["The learned potential PET-OMat, first guess at the structure, which DFT may not use (6 atoms): 8 s on 4 vCPUs (Intel Xeon).", "The learned potential PET-OMat, screening and relaxations of candidate slabs, 3 runs (at most 112 atoms): from 35 s (1 face) to 2.0 min (7 faces) on 16 vCPUs (AMD EPYC), summing to 3.3 min.", "r²SCAN relaxation in a fixed cell, 6 runs (cell with vacuum): from 20 s (24 atoms, 49 k-points, 4 steps) to 87 s (48 atoms, 28 k-points, 5 steps) on 16 vCPUs (AMD EPYC), summing to 4.4 min.", "r²SCAN single point, 8 runs: from 18 s (24 atoms, 100 k-points, cell with vacuum) to 1.8 min (48 atoms, 60 k-points, cell with vacuum) on 16 vCPUs, summing to 6.3 min.", "r²SCAN single point, 3 runs (6 atoms): from 29 s (1,500 k-points) to 41 s (1,920 k-points) on 4 vCPUs (AMD EPYC), summing to 1.7 min.", "Together these used 3.8 vCPU-hours.", "These runs were for 6 cuts of its faces together."]}}